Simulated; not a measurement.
{"formula": "C2H10As2N2O4", "space_group": "C2/c", "property": "point defect", "of": {"defect": "Cl on O's site", "site_is_one_of": [["O", "8f", 0.1612, 0.4979, 0.5163], ["O", "8f", 0.2008, 0.0973, 0.1981]]}, "method": {"name": "HSE06 supercell at one k-point, with the atoms held where r²SCAN+rVV10 left them after a search in PBEsol, and corrected for its size", "program": "VASP 6.6.1, with our DFT code for the band gap and the permittivities, and pydefect 0.10.1 for the correction"}, "notes": ["Charges from +1 to −1 were calculated, in a supercell of 120 atoms whose images lie 11.3 Å apart. There, at one mean-value k-point, away from Γ, VASP relaxed 13 defect structures with PBEsol, and then, with r²SCAN+rVV10, the best at each charge that the defect held. A relaxation stops, often at its first step in the second functional, once it is predicted to gain under 4 meV more in the first or 8 meV in the second, and that gain is counted. One that runs out of steps may have up to 50 meV left. The size correction (after Kumagai and Oba) uses a static permittivity of 4.5 to 7.3 by axis.", "Only the nearest neighbours are listed, so longer bonds may be left out.", "The remaining notes are on the crystal's structure and ground state.", "The gap in r²SCAN+rVV10 is typically 20 to 30% too narrow, by our tests."], "caution": "Some of these results are doubtful; see the notes after them.", "structure": {"cell": {"a": 17.807, "b": 4.656, "c": 12.819, "beta": 133.5}, "sites": [["C", "8f", 0.0412, 0.0017, 0.2473], ["H", "8f", 0.034, 0.1871, 0.6904], ["H", "8f", 0.0343, 0.193, 0.1918], ["H", "8f", 0.1514, 0.1834, 0.451], ["H", "8f", 0.1517, 0.1881, 0.9489], ["H", "8f", 0.2048, 0.0024, 0.401], ["As", "8f", 0.1661, 0.4746, 0.1547], ["O", "8f", 0.1612, 0.4979, 0.5163], ["O", "8f", 0.2008, 0.0973, 0.1981], ["N", "8f", 0.1438, -0.0003, 0.3956]], "relaxed_in": "r²SCAN+rVV10", "starting_structure": "a measured one from the Crystallography Open Database"}, "values": {"host_band_gap_eV": 4.77, "stable_charges": [1, 0, -1], "transition_levels": [{"charges": "+1/0", "above_valence_band_eV": 2.12, "below_conduction_band_eV": 2.65}, {"charges": "0/-1", "above_valence_band_eV": 2.23, "below_conduction_band_eV": 2.54}]}, "ground_state": {"method": "r²SCAN+rVV10", "program": "our DFT code", "energy_above_hull_meV_per_atom": 93, "magnetic_order": "none"}, "notes_on_the_results": {"notes": ["VASP then ran HSE06 on three of the defect's structures and on the perfect cell, with the atoms held. Those are the states that were stable in r²SCAN or might become so, and the hybrid hasn't tested any other charge. The valence-band top is the perfect cell's highest level, moved by r²SCAN's step from its k-point to the true top, and the gap of 4.8 eV is HSE06's by our DFT code.", "As the Fermi level rises through the gap, the defect's charge goes from +1 to 0, then −1. (+1/0) lies 2.12 eV above the valence-band top and 2.65 eV below the conduction-band bottom. (0/−1) lies 2.23 eV above the valence-band top and 2.54 eV below the conduction-band bottom.", "Counting from the valence-band top, the study from r²SCAN+rVV10's energies, in the same gap, has (+1/0) at 2.04 eV; (0/−1) at 2.13 eV.", "At a charge of +1, it has 2 As at 2.42 to 2.65 Å and 5 H at 2.64 to 2.84 Å, where O had 2 As at 1.82 Å and 3 H at 2.59 to 2.95 Å, and lies 0.7 Å off the site, and one As atom has moved 0.8 Å away from the defect's site. At a charge of 0, with one unpaired electron and 68% of the atoms' spin on one As, it has 1 As at 2.30 Å and 3 H at 2.57 to 2.79 Å, where O had 2 As at 1.82 Å and 1 H at 2.70 Å (of which 1 As is now 3.28 Å away), and lies 1.1 Å off the site. At a charge of −1, it has 6 H at 2.52 to 2.84 Å, 2 As at 2.70 to 2.78 Å and 2 C at 3.04 Å, where O had 3 As at 1.82 to 2.94 Å and 2 H at 2.70 to 2.95 Å (of which 1 As is now 3.59 Å away), and lies 1.9 Å off the site.", "At a charge of +1, HSE06 leaves a force of 1.0 eV/Å, net of any in the perfect cell, on an atom, so that state might gain up to some tenths of an eV by relaxing.", "It didn't settle on every site, so a lower one may have been missed.", "The charge 0 is stable by only 0.05 eV, which is within this method's error, so it may not be stable at all. HSE06 often makes so wide a gap too narrow, by a few tenths of an eV or, in the widest, by over 2 eV, so levels may lie further from one edge or both than is given, and one just inside the true gap may be missed."], "on_the_method": {"known_error": "Twenty donors' levels were 0.13 eV from measured ones on average, but the eight deeper than 0.1 eV were 0.3 off and the worst 1.2."}}, "run_times": {"this_property": ["Our DFT code, r²SCAN single point (40 atoms, 24 k-points): 20 s on 4 vCPUs (AMD EPYC).", "Our DFT code, r²SCAN single point (40 atoms, 120 k-points): 12 s on 16 vCPUs (AMD EPYC).", "Our DFT code, r²SCAN single point with band energies, 3 runs (40 atoms, 24 k-points): from 8 s (bands at 22 k-points) to 10 s (bands at 64 k-points) on 16 vCPUs (AMD EPYC), summing to 27 s.", "Our DFT code, HSE06 single point with band energies (40 atoms, 24 k-points, bands at 3 k-points): 2.0 min on 16 vCPUs (AMD EPYC).", "Our DFT code, r²SCAN single point with band energies (40 atoms, 60 k-points, bands at 4 k-points): 7 s on 16 vCPUs (AMD EPYC).", "Our DFT code, r²SCAN DFPT Γ-point phonons, permittivity and Born charges with their ground state (40 atoms, 24 k-points, further k-points of its own for the field's response): 40 s on 16 vCPUs (AMD EPYC).", "pydefect, finite-size charge corrections, 13 runs: 2 to 3 s each on 4 vCPUs (AMD EPYC), summing to 33 s.", "Its runs, timed or not, include those on the perfect crystal, and the semilocal search for the defect's structures."]}}